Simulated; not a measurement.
{"formula": "Ti3TeO8", "space_group": "P1", "property": "Seebeck coefficient against doping and temperature", "of": {"carriers": "holes"}, "method": {"name": "Boltzmann equation at a constant relaxation time, on r²SCAN's bands with spin–orbit coupling", "program": "The DFT code and BoltzTraP2 26.3.1", "known_error": "In our only tests with gaps over 1 eV in r²SCAN, on three oxides and TiCoSb, whose gaps reach 2.2 eV, it fell short of all 14 measured coefficients, typically by a third."}, "notes": ["BoltzTraP2 interpolated the bands from 261 k-points that symmetry leaves distinct, and misses further points near the edges by about 1 meV.", "Each mass is that of one parabolic band with as many holes and the same conductivity or Seebeck coefficient.", "While one sign of carrier conducts, the coefficient depends on how the relaxation time changes with energy, and not on its length. The second set of values has scattering in proportion to the density of states, which in doped crystals missed measurements by more, nearly always falling short, and sometimes had the wrong sign.", "The highest power factor is sought among the dopings of 10¹⁷ to 10²¹ per cm³ that give the coefficient the carriers' own sign, and leave the Fermi level within 0.5 eV of the gap.", "Doping only moves the Fermi level in the static crystal's bands, which is crude at 10²¹ per cm³. Phonon drag and polarons are left out, and whether the crystal can be so doped or so heated isn't calculated.", "The remaining notes are on the crystal's structure and ground state.", "In a wide-gap oxide of Ti, V, Nb, Ta, Mo or W, the gap in r²SCAN is typically 0 to 15% below the measured edge of absorption, by our tests."], "caution": "Some of these results are doubtful; see the notes after them.", "values": {"net_doping_per_cm3": [1e+18, 1e+19, 1e+20, 1e+21], "seebeck_coefficient_microvolt_per_K": {"300 K": [723, 525, 327, 136], "600 K": [766, 568, 369, 167], "900 K": [778, 580, 380, 175]}, "seebeck_coefficient_with_scattering_by_density_of_states_microvolt_per_K": {"300 K": [679, 481, 286, 120], "600 K": [753, 554, 356, 160], "900 K": [772, 573, 374, 171]}, "seebeck_coefficient_by_axis_microvolt_per_K": {"best conducting": {"300 K": [727, 528, 331, 140], "600 K": [768, 570, 371, 168], "900 K": [778, 580, 380, 175]}, "second": {"300 K": [710, 512, 314, 120], "600 K": [761, 563, 364, 165], "900 K": [779, 581, 382, 179]}, "third": {"300 K": [689, 491, 292, 97], "600 K": [746, 547, 349, 151], "900 K": [770, 572, 374, 173]}}, "conductivity_over_relaxation_time_1e18_per_ohm_m_s": {"300 K": [0.005, 0.05, 0.49, 4.2], "600 K": [0.0034, 0.034, 0.33, 3.0], "900 K": [0.0025, 0.025, 0.25, 2.3]}, "conductivity_over_relaxation_time_by_axis_1e18_per_ohm_m_s": {"best conducting": {"300 K": [0.012, 0.12, 1.2, 10], "600 K": [0.0085, 0.085, 0.84, 7.6], "900 K": [0.0064, 0.064, 0.64, 5.7]}, "second": {"300 K": [0.002, 0.02, 0.2, 1.5], "600 K": [0.0013, 0.013, 0.13, 1.1], "900 K": [0.00094, 0.0094, 0.093, 0.84]}, "third": {"300 K": [0.00065, 0.0064, 0.062, 0.43], "600 K": [0.00035, 0.0035, 0.034, 0.28], "900 K": [0.00024, 0.0024, 0.024, 0.21]}}, "fermi_level_below_the_valence_band_top_eV": {"300 K": [-0.16, -0.1, -0.04, 0.03], "600 K": [-0.38, -0.26, -0.14, 0.0], "900 K": [-0.6, -0.42, -0.24, -0.05]}, "conductivity_mass_in_electron_masses": {"300 K": [5.7, 5.7, 5.8, 6.8], "600 K": [8.3, 8.3, 8.4, 9.4], "900 K": [11, 11, 11, 12]}, "seebeck_mass_in_electron_masses": {"300 K": [5.9, 5.9, 5.9, 5.3], "600 K": [4.1, 4.1, 4.1, 3.6], "900 K": [3.0, 3.0, 3.0, 2.6]}, "highest_power_factor_over_relaxation_time_1e10_W_per_m_K2_s": {"300 K": 8.4, "600 K": 8.6, "900 K": 7.1}, "doping_at_that_power_factor_per_cm3": {"300 K": 6e+20, "600 K": 7e+20, "900 K": 8e+20}, "seebeck_coefficient_at_that_power_factor_microvolt_per_K": {"300 K": 183, "600 K": 198, "900 K": 200}, "gap_of_these_bands_eV": 3.68}, "structure": {"cell": {"a": 5.385, "b": 5.452, "c": 7.682, "alpha": 84.19, "beta": 85.38, "gamma": 76.59}, "sites": [["Ti", "1a", 0, 0, 0], ["Ti", "1a", 0.1795, 0.4974, 0.7524], ["Ti", "1a", 0.4777, 1.0038, 0.2561], ["Te", "1a", 0.7536, 0.4003, 0.4919], ["O", "1a", 0.0982, 0.1935, 0.8117], ["O", "1a", 0.0973, 0.678, 0.9435], ["O", "1a", 0.1498, 0.0395, 0.1947], ["O", "1a", 0.5214, 0.4858, 0.6837], ["O", "1a", 0.4903, 0.2165, 0.4125], ["O", "1a", 0.6211, 0.6725, 0.3305], ["O", "1a", 0.6591, 0.0794, 0.0567], ["O", "1a", 0.971, 0.624, 0.5826]], "relaxed_in": "r²SCAN", "starting_structure": "a calculated one from the Alexandria database"}, "ground_state": {"method": "r²SCAN", "program": "dft", "energy_above_hull_meV_per_atom": 137, "magnetic_order": "none"}, "notes_on_the_results": {"notes": ["The holes are so heavy that they may hop rather than move in bands, which the calculation assumes.", "The bands have a gap of 3.68 eV, against a gap of 3.69 eV without spin–orbit coupling.", "Within 0.3 eV of their top, the valence bands have maxima at the zone-boundary point k = (0, 0.5, 0) (one valley). Here k is in the reciprocal axes of the conventional cell. Valleys with a barrier of under 15 meV between them count as one.", "The values without an axis are for grains of all orientations side by side. In so low a symmetry the axes are the conductivity's principal ones, which are found anew at each doping and temperature. It can conduct under 5% as well along the third as it does at best, so the coefficient there is of little use."]}, "run_times": {"this_property": ["r²SCAN+SOC single point with band energies, 2 runs (12 atoms, 60 k-points): 51 s (bands at 99 k-points) and 94 s (bands at 202 k-points) on 16 vCPUs (Intel Xeon).", "BoltzTraP2, band interpolation and Boltzmann transport (12 atoms, 26 bands, 261 irreducible k-points): 10 s on 4 vCPUs (AMD EPYC).", "BoltzTraP2, band interpolation and search for valleys (12 atoms, 26 bands, 261 irreducible k-points): 2 s on 4 vCPUs (AMD EPYC).", "Together these used 39 vCPU-minutes."]}}